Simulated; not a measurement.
{"material": "amorphous Fe₇₉P₂₁", "nominal_atomic_percent": {"Fe": 79.0, "P": 21.0}, "how_its_cells_were_made": "The learned potential PET-OMat-S 1.0 cooled 4 melts of about 100 atoms (starting temperature 1500 to 1600 K) at 17 to 18 K/ps, with its pressure corrected to DFT's, to 45% of their starting temperature, and then to 300 K in a few ps. VASP, in r²SCAN at one k-point, with collinear spin from a ferromagnetic start, then relaxed each glass's atoms and volume at 0 K. So fast a quench leaves more disorder than a real glass has, and the composition may really crystallise or unmix.", "cell": "Number 2 of 4. One cell's values scatter about the glass's.", "atoms_in_the_cell": {"Fe": 77, "P": 20}, "structure": {"method": "A learned potential's quench, relaxed in r²SCAN by VASP.", "cubic_cell_side_angstrom": 10.471, "positions_angstrom": {"Fe": [[0.98, 6.55, 7.32], [7.47, 2.6, 3.53], [2.0, 7.18, 1.07], [3.11, 9.76, 6.41], [0.37, 0.09, 5.4], [9.4, 8.69, 3.74], [10.33, 2.34, 6.18], [3.8, 1.06, 4.78], [8.44, 7.29, 9.99], [3.79, 9.14, 0.28], [10.34, 6.27, 3.27], [4.47, 5.93, 5.23], [1.57, 5.38, 5.32], [10.27, 8.4, 1.07], [2.19, 1.64, 6.55], [9.09, 0.62, 7.56], [5.87, 9.9, 6.2], [7.88, 4.84, 2.49], [10.07, 5.91, 0.88], [3.88, 5.48, 1.49], [6.85, 7.23, 6.06], [2.71, 6.88, 3.57], [3.23, 2.75, 2.19], [2.32, 0.7, 0.87], [9.52, 6.52, 5.61], [3.3, 5.72, 7.57], [6.58, 1.06, 1.49], [4.7, 8.52, 4.65], [10.44, 0.66, 10.22], [7.04, 9.01, 8.38], [7.75, 0.78, 9.61], [2.49, 9.48, 3.96], [4.86, 7.69, 7.29], [5.04, 5.28, 9.59], [4.75, 9.85, 8.52], [7.97, 2.92, 6.33], [6.63, 1.23, 7.57], [1.6, 4.71, 1.73], [4.11, 0.19, 2.36], [6.86, 4.86, 5.03], [7.72, 5.03, 10.18], [0.64, 9.58, 7.7], [2.6, 0.5, 8.79], [1.61, 3.86, 7.56], [5.63, 4.9, 7.17], [6.03, 0.32, 3.91], [5.73, 6.8, 3.17], [8.19, 9.5, 0.84], [3.88, 3.22, 8.35], [8.06, 5.09, 7.37], [1.42, 2.95, 9.96], [2.08, 5.36, 9.75], [5.78, 2.38, 5.48], [9.08, 2.94, 8.63], [6.52, 3.31, 8.76], [9.28, 4.25, 4.67], [6.05, 9.03, 2.04], [4.54, 1.46, 10.2], [9.06, 7.35, 7.73], [0.84, 8.11, 5.32], [10.12, 5.19, 9.0], [6.02, 7.59, 10.41], [0.82, 2.32, 1.81], [2.6, 8.26, 8.31], [0.11, 10.41, 2.49], [3.65, 3.68, 5.87], [8.02, 0.71, 5.31], [8.99, 1.59, 1.53], [9.75, 1.93, 3.89], [7.16, 8.76, 4.24], [0.41, 7.47, 9.43], [8.79, 9.09, 6.2], [5.33, 4.36, 3.29], [9.72, 3.6, 0.42], [7.99, 7.23, 1.83], [1.6, 3.01, 4.46], [5.69, 3.44, 1.02]], "P": [[3.94, 8.28, 2.36], [6.15, 5.65, 1.28], [6.76, 6.64, 8.39], [2.88, 7.45, 5.97], [5.26, 2.16, 2.97], [7.62, 2.76, 0.19], [5.95, 9.99, 10.44], [0.97, 8.22, 2.97], [10.05, 3.99, 2.62], [3.72, 7.04, 9.81], [4.37, 1.25, 7.1], [10.13, 4.58, 6.74], [1.98, 1.07, 3.29], [3.57, 3.65, 0.1], [8.15, 0.08, 3.01], [3.11, 4.66, 3.66], [8.01, 6.63, 4.01], [1.61, 9.29, 10.21], [0.65, 1.66, 8.19], [9.22, 9.32, 9.16]]}}, "density": {"method": "The volume that VASP's r²SCAN gave after the learned potential's quench.", "known_error": "Against 31 measured amorphous metals it was 3% high on average, and its root-mean-square error in a change was 9%.", "g_per_cm3": 7.12}}